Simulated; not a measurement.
{"formula": "InGaAs2", "space_group": "I-42d", "property": "point defect", "of": {"defect": "Er on In's site"}, "method": {"name": "r²SCAN+rVV10 supercell at one k-point, searched from several starting structures in PBEsol, corrected for its size, and set against HSE06's band edges, with the 4f electrons of Er held in the core, as many as Er³⁺ has", "program": "VASP 6.6.1, with our DFT code for the band edges and the permittivity, and pydefect 0.10.1 for the correction", "known_error": "This sort of defect wasn't checked systematically, but donors' levels deeper than 0.1 eV were 0.4 eV from measured ones on average, and anion vacancies' 0.6 eV; any level at which the 4f shell of Er gains or loses an electron is missing, and so is any charge that needs one; formation energies were 0.5 eV off for Schottky and Frenkel pairs, nearly all in halides, and a like calculation of neutral oxygen vacancies was 0.8 eV off."}, "notes": ["The 4f electrons of Er are held in the core, so any band edge, level or trapping that they would bring is left out.", "An electron that might trap itself beside it wasn't sought. Only the nearest neighbours are listed, so longer bonds may be left out."], "caution": "Some of these results are doubtful; see the notes after them.", "structure": {"cell": {"a": 5.875, "c": 11.654}, "sites": [["In", "4a", 0, 0, 0], ["Ga", "4b", 0, 0, 0.5], ["As", "8d", 0.2757, 0.25, 0.125]], "relaxed_in": "r²SCAN+rVV10", "starting_structure": "a calculated one from the Alexandria database"}, "values": {"host_band_gap_eV": 0.86, "stable_charges": [0], "transition_levels": [], "formation_energy_with_fermi_level_at_valence_band_top_eV": {"0": 1.78}, "formation_energy_with_fermi_level_in_mid_gap_eV": 1.78, "growth_for_these_energies": {"favours_the_defect": "most", "chemical_potentials_from_elements_at_0_K_eV": {"Er": -3.63, "In": -0.72}, "in_equilibrium_with": ["the phases into which the crystal would decompose, in its place", "solid GaAs from the Materials Project", "solid ErAs from the Materials Project"]}}, "ground_state": {"method": "r²SCAN+rVV10", "program": "our DFT code", "energy_above_hull_meV_per_atom": 8, "magnetic_order": "none"}, "notes_on_the_results": {"notes": ["Charges from +2 to −4 were calculated, in a supercell of 48 atoms whose images lie 11.0 Å apart. There, at one mean-value k-point, away from Γ, VASP relaxed 22 defect structures with PBEsol, and then, with r²SCAN+rVV10, the best at each charge that the defect held. A relaxation stops, often at its first step in the second functional, once it is predicted to gain under 4 meV more in the first or 8 meV in the second, and that gain is counted. One that runs out of steps may have up to 50 meV left. The size correction (after Kumagai and Oba) uses a static permittivity of 13.8 to 13.9 by axis, from our DFT code's perturbation theory with r²SCAN. That functional gives this crystal a direct gap of only 0.53 eV, so the permittivity is a rough one, from a coarse k-mesh that avoids the points of high symmetry.", "Aligned by the mean electrostatic potential, HSE06's valence-band top lies 0.15 eV below r²SCAN+rVV10's, and its conduction-band bottom 0.21 eV above r²SCAN+rVV10's, whose gap is 0.50 eV with the supercell's settings. Unless it is said below, a deep level stays put while those edges move, so its depth changes by that edge's shift.", "The defect is neutral at every Fermi level, with no level in the gap.", "At a charge of 0, it has 4 As at 2.72 Å, where In had 4 As at 2.63 Å.", "These energies put the crystal 8 meV per atom above its competing phases of other formulas, which is within the functional's error, so it is taken as level with them, which narrows the chemical potentials' range or fixes them.", "With the Fermi level at the valence-band top, the formation energy is 5.59 eV at a charge of −2, 7.97 eV at −3 and 10.32 eV at −4. By these runs those charges are never stable, and in a larger cell the defect may not keep them.", "The remaining notes are on the crystal's structure and ground state.", "Only estimates put some other structures of this formula higher, so one may still be lower. They rest partly on a stored DFT result in our DFT code's r²SCAN, shifted by a fit to the scale of our DFT code's r²SCAN+rVV10, and partly on a structure that a learned potential relaxed, and DFT didn't.", "At its size, the gap in r²SCAN+rVV10 is typically 20 to 40% too narrow, by our tests, and can be under half the real one."]}, "run_times": {"this_property": ["Our DFT code, r²SCAN single point, 2 runs (8 atoms): 7 s (75 k-points) and 13 s (200 k-points) on 4 vCPUs (AMD EPYC).", "Our DFT code, r²SCAN single point with band energies, 3 runs (8 atoms): from 10 s (5×5×5 k-mesh, bands at 4 k-points) to 21 s (147 k-points, bands at 70 k-points) on 4 vCPUs (AMD EPYC), summing to 42 s.", "Our DFT code, HSE06 single point (8 atoms, 75 k-points): 31 s on 16 vCPUs (AMD EPYC).", "Our DFT code, r²SCAN DFPT permittivity and Born charges with their ground state (8 atoms, 75 k-points): 9.6 min on 4 vCPUs (AMD EPYC).", "Our DFT code, r²SCAN DFPT Γ-point phonons with their ground state (8 atoms, 75 k-points): 8.4 min on 16 vCPUs (AMD EPYC).", "pydefect, finite-size charge corrections, 23 runs: 2 to 4 s each on 4 vCPUs (AMD EPYC), summing to 56 s.", "Its runs, timed or not, include those on the perfect crystal, and any on an element, but not those behind its hull of competing phases."]}}